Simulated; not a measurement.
{"formula": "CuMnGaSe3", "space_group": "Cm", "property": "dielectric response", "method": {"name": "r²SCAN finite displacements for the vibrations and the Born charges, by forces and Berry phases, and PBEsol+U (U = 3.9 eV on Mn) perturbation theory for the electronic permittivity, at 0 K, in its magnetic order and averaged over that order's domains", "program": "dft", "known_error": "In our tests on magnetic insulators, nearly all with a U, PBEsol's electronic permittivity on its own structures was typically 17% above the measured one (17 crystals, whose mean errors ran from 5 to 40%), and in CrN, where it stood in as it does here, both permittivities were about 35% above those of one measured film."}, "notes": ["The remaining notes are on the crystal's structure and ground state.", "r²SCAN can choose the wrong magnetic order, or give one to a crystal that really has none."], "caution": "Some of these results are doubtful; see the notes after them.", "structure": {"cell": {"a": 13.312, "b": 3.984, "c": 5.724, "beta": 115.42}, "sites": [["Cu", "2a", 0, 0, 0], ["Mn", "2a", 0.3331, 0, 0.3249], ["Ga", "2a", 0.6611, 0, 0.6381], ["Se", "2a", 0.1585, 0, 0.8938], ["Se", "2a", 0.5013, 0, 0.2332], ["Se", "2a", 0.8334, 0, 0.5933]], "relaxed_in": "r²SCAN", "starting_structure": "a calculated one, made by putting other elements into a structure from the Materials Project or the Crystallography Open Database and relaxing it with the learned potential PET-OMat"}, "values": {"static_permittivity": null, "electronic_permittivity": null, "ionic_permittivity": null, "refractive_index": null, "principal_refractive_indices": null, "birefringence": null, "reflectance_below_the_gap": null, "electronic_polarisability_Å3_per_formula_unit": null, "static_permittivity_tensor": null, "electronic_permittivity_tensor": null, "born_charges_e": null, "infrared_active_frequencies_cm-1": null, "permittivity_that_each_adds": null, "other_optical_frequencies_cm-1": null, "highest_polar_longitudinal_frequency_cm-1": null}, "ground_state": {"method": "r²SCAN", "program": "dft", "energy_above_hull_meV_per_atom": 22, "magnetic_order": "antiferromagnetic"}, "notes_on_the_results": {"notes": ["Perturbation theory here doesn't take r²SCAN with spin, so the electronic permittivity is PBEsol+U's, on the same structure. HSE06 gave no electronic permittivity. The response to a field didn't converge with the k-points of our usual mesh, and no finer one was run. So PBEsol stood in for HSE06, with a U of 3.9 eV on Mn. In our tests PBEsol+U's value was 8 to 34% above HSE06's in seven magnets, and 81% in one with a narrow gap, so it doesn't compare well with another crystal's in HSE06.", "The numbers that follow are only as calculated, and are too unsure to count as results. In PBEsol+U the least direct gap is only 0.28 eV, under our limit of 0.3 eV, below which the response to a field may not be converged.", "Electronic permittivity ε∞, with the ions held: 10.21 along b, and from 9.27 to 9.67 in the plane of a and c, with a mean of 9.72. Well below the gap and above the vibrations, the mean gives a refractive index of 3.117, and the birefringence is 0.150.", "Born charges in e, as means over directions: Cu +0.86, Mn +1.92 (principal values +1.75, +1.90 and +2.11), Ga +2.66 (principal values +2.38, +2.68 and +2.92), Se1 −1.88 (principal values −2.54, −2.07 and −1.04), Se2 −1.69 (principal values −2.29, −1.60 and −1.17), Se3 −1.87 (principal values −2.34, −1.89 and −1.37).", "Static permittivity, with the ions free and the cell held: 13.3 along b, and from 11.4 to 11.9 in the plane of a and c, with a mean of 12.2. Of the 2.49 that the ions add to the mean permittivity, 0.57 comes from the vibration at 195 cm⁻¹ (kinetic energy 49% Se, 30% Cu and 21% Ga), 0.53 from that at 230 cm⁻¹ (54% Mn and 37% Se) and 0.39 from that at 212 cm⁻¹ (50% Mn and 43% Se). The polar vibrations' mean frequency, weighted by what each adds and taken over inverse squares, is 211 cm⁻¹. That leaves out those under 149 cm⁻¹, which together add only 0.08.", "Optical vibrations at Γ, without the longitudinal shift, in cm⁻¹: 55*, 73*, 86*, 92*, 149*, 154*, 170*, 188*, 195*, 202*, 212*, 220*, 230*, 242*, 261*. Those marked * are infrared-active. The lowest optical vibration's kinetic energy is 47% Se, 33% Cu and 19% Mn, and the highest one's 52% Ga and 46% Se. With the field that a long polar wave brings, the highest frequency in any direction is 273 cm⁻¹.", "A comparison in PBEsol, with a U of 3.9 eV on Mn, on the crystal relaxed again, gave no result. In PBEsol+U the least direct gap is only 0.27 eV, under our limit of 0.3 eV, below which the response to a field may not be converged. That relaxation, and any run in PBEsol with phonons or Berry phases, count in this record's times, but not in its values.", "The remaining notes are on the crystal's structure and ground state.", "Without a U, the gap in r²SCAN of a compound with moments on an open d shell can be several times too narrow."]}, "run_times": {"this_property": ["r²SCAN finite-difference Γ-point phonons with their ground state (12 atoms, 160 k-points, spin-polarised): 14 min on 16 vCPUs (AMD EPYC).", "r²SCAN single point with Berry-phase polarisation, 37 runs (12 atoms, 210 k-points, spin-polarised): 44 to 99 s each on 16 vCPUs (AMD EPYC), summing to 42 min.", "HSE06 single point (12 atoms, 48 k-points, spin-polarised): 97 s on 16 vCPUs (AMD EPYC).", "HSE06 DFPT permittivity and Born charges with their ground state (12 atoms, 48 k-points, spin-polarised): 40 min on 32 vCPUs (AMD EPYC).", "PBEsol+U single point, 6 runs (12 atoms, spin-polarised): from 11 s (24 k-points, light settings) to 26 s (48 k-points) on 4 vCPUs (AMD EPYC), summing to 1.7 min.", "PBEsol+U single point, 3 runs (12 atoms, spin-polarised): from 22 s to 32 s (both of those: 160 k-points) on 16 vCPUs (AMD EPYC), summing to 80 s.", "PBEsol+U search for the lowest filling of the orbitals, 3 runs (12 atoms, 12 k-points, spin-polarised, light settings): 11 to 22 s each on 4 vCPUs (AMD EPYC), summing to 45 s.", "PBEsol+U single point with band energies, 4 runs (12 atoms, 160 k-points, spin-polarised): from 22 s (bands at 14 k-points) to 64 s (bands at 245 k-points) on 16 vCPUs (AMD EPYC), summing to 2.8 min.", "PBEsol+U DFPT permittivity and Born charges with their ground state (12 atoms, 160 k-points, further k-points of its own for the field's response, spin-polarised): 6.5 min on 16 vCPUs (AMD EPYC).", "PBEsol+U relaxation (12 atoms, 80 k-points, spin-polarised, 6 steps): 39 s on 16 vCPUs (AMD EPYC).", "Together these used 40 vCPU-hours."]}}